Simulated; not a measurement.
{"formula": "AgGa2VO6", "space_group": "C2/c", "property": "orbital make-up of the electronic states", "method": {"name": "r²SCAN, with Löwdin's projections of the states", "program": "our DFT code", "known_error": "In our tests on 61 crystals, our DFT code and VASP agreed within 0.05 eV on a centre and 1 point on a share nine times in ten, but another choice of orbitals often changes a share by 10 to 60% of itself, and typically moves a centre by 0.1 eV, or by 0.3 for an early metal's d and 0.7 for a metal's p."}, "notes": ["Our DFT code projects the states on free atoms' orbitals, made orthogonal by Löwdin's method, and our own script averages over energy, so counts and shares are approximate.", "A shell's centre is the mean energy of the middle 80% of its filled states, over all its element's atoms, and its marks are the means around their 10% and 90% points. Its count includes its share of the bonds, so a formally empty shell has one too.", "What a shell has below the lowest energy that is counted, as in the 2s bands of N, O and F, is left out, so its count can be short.", "Energies are from the valence-band top, and states are counted down to −12 eV, or −17 for Ga 4s. A shell may have gaps between its marks, so its centre is a mean and needn't be a level. Weight in a distant band can pull a mark far out, and the centre too.", "The shares of the highest filled and the lowest empty state are means over any states that are degenerate with them. Those within 0.3 eV can differ, since a flatter band nearby can outweigh that state.", "The rest of the states lies in shells that aren't named, such as most elements' outer s, or in no orbital, as between the atoms. Most metals' empty p shells aren't projected on, so their neighbours' counts and shares take in part of that weight.", "The remaining notes are on the crystal's structure and ground state.", "r²SCAN puts Cu's and Ag's filled d levels too high, so such a compound's gap is typically 0.8 to 1.5 eV too narrow, and can close."], "structure": {"cell": {"a": 9.098, "b": 11.604, "c": 5.707, "beta": 115.38}, "sites": [["Ag", "4e", 0, 0.0909, 0.25], ["Ga", "8f", 0.1312, 0.4245, 0.1664], ["V", "4e", 0, 0.8058, 0.25], ["O", "8f", 0.0954, 0.2755, 0.018], ["O", "8f", 0.1213, 0.4427, 0.4814], ["O", "8f", 0.1342, 0.1032, 0.6952]], "relaxed_in": "r²SCAN", "starting_structure": "a calculated one from the Alexandria database"}, "values": {"filled_shells": {"Ag 4d": {"electrons_per_atom": 9.9, "centre_eV": -1.46, "lower_mark_eV": -3.2, "upper_mark_eV": -0.3}, "Ga 4s": {"electrons_per_atom": 0.5, "centre_eV": -6.21, "lower_mark_eV": -7.0, "upper_mark_eV": -3.6}, "Ga 4p": {"electrons_per_atom": 0.7, "centre_eV": -4.05, "lower_mark_eV": -5.4, "upper_mark_eV": -1.9}, "V 3d": {"electrons_per_atom": 2.9, "centre_eV": -4.23, "lower_mark_eV": -5.8, "upper_mark_eV": -2.2}, "O 2p": {"electrons_per_atom": 4.9, "centre_eV": -3.04, "lower_mark_eV": -5.5, "upper_mark_eV": -0.9}}, "shares_within_0.3_eV_of_the_valence_band_top_percent": {"Ag 4d": 55, "O 2p": 38, "V 3d": 2, "the rest": 4}, "shares_within_0.3_eV_of_the_conduction_band_bottom_percent": {"V 3d": 65, "O 2p": 22, "Ga 4p": 2, "Ga 4s": 1, "the rest": 10}, "shares_of_the_highest_filled_state_percent": {"Ag 4d": 54, "O 2p": 38, "V 3d": 3, "the rest": 4}, "shares_of_the_lowest_empty_state_percent": {"V 3d": 63, "O 2p": 20, "Ga 4s": 6, "Ga 4p": 1, "the rest": 9}}, "ground_state": {"method": "r²SCAN", "program": "our DFT code", "energy_above_hull_meV_per_atom": 74, "magnetic_order": "none"}, "run_times": {"this_property": ["Our DFT code, r²SCAN single point with density of states (20 atoms, 80 k-points, 891-point k-mesh for the density of states): 45 s on 16 vCPUs (AMD EPYC)."]}}